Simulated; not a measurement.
{"formula": "C9H17NO6", "space_group": "P2_1", "property": "dielectric response", "method": {"name": "r²SCAN perturbation theory for the field, and r²SCAN+rVV10 finite displacements for the vibrations, at 0 K", "program": "dft"}, "notes": ["Any group that turns in the real crystal, and would add to the static permittivity, is held here in one orientation.", "The indices and the reflectance, at normal incidence, hold well below the gap and above the vibrations, and the polarisability is by Clausius and Mossotti's relation. A single permittivity is a mean over directions, and the single index and the reflectance follow from the mean electronic permittivity. The principal indices are listed lowest first, and the birefringence is their spread.", "Tensors have x along a and y in the plane of a and b, and a Born tensor is that of the atom at its site's listed position, with a row for each direction of the field. An element's sites are numbered in the structure's order.", "The listed frequencies are harmonic, at Γ and transverse, with each degenerate set given once. Stability away from Γ wasn't calculated.", "The static permittivity is for a cell that keeps its shape, so it leaves out any part from a piezoelectric strain.", "The remaining notes are on the crystal's structure and ground state.", "The gap in r²SCAN+rVV10 is typically 20 to 30% too narrow, by our tests."], "caution": "Some of these results are doubtful; see the notes after them.", "values": {"static_permittivity": 4.21, "electronic_permittivity": 2.5, "ionic_permittivity": 1.72, "refractive_index": 1.58, "principal_refractive_indices": [1.539, 1.576, 1.623], "birefringence": 0.083, "reflectance_below_the_gap": 0.05, "electronic_polarisability_Å3_per_formula_unit": 20.1, "static_permittivity_tensor": [[4.54, 0, 1.08], [0, 3.5, 0], [1.08, 0, 4.6]], "electronic_permittivity_tensor": [[2.45, 0, 0.12], [0, 2.48, 0], [0.12, 0, 2.56]], "born_charges_e": [{"site": "C1", "mean": 1.55, "tensor": [[1.07, -0.57, 0.29], [-0.87, 1.52, 0.63], [0.33, 0.75, 2.08]]}, {"site": "C2", "mean": 0.31, "tensor": [[0.24, -0.03, 0.07], [0, 0.22, -0.18], [0.05, -0.14, 0.48]]}, {"site": "C3", "mean": 0.03, "tensor": [[0.07, 0.04, -0.05], [0.08, 0.01, -0.01], [-0.01, -0.02, 0.02]]}, {"site": "C4", "mean": 0.44, "tensor": [[0.51, 0.59, -0.07], [0.48, 0.62, 0.13], [-0.28, 0.29, 0.19]]}, {"site": "C5", "mean": 0.42, "tensor": [[0.23, -0.11, 0.14], [-0.11, 0.61, -0.15], [0.12, -0.2, 0.41]]}, {"site": "C6", "mean": 0.06, "tensor": [[0.18, 0.14, -0.02], [0.06, -0.01, -0.05], [0, -0.02, 0.01]]}, {"site": "C7", "mean": 0.37, "tensor": [[0.43, -0.46, -0.44], [-0.23, 0.6, 0.37], [-0.46, 0.22, 0.06]]}, {"site": "C8", "mean": 1.64, "tensor": [[1.34, 0.8, 0.4], [0.64, 2.28, -0.67], [0.78, -0.49, 1.32]]}, {"site": "C9", "mean": -0.03, "tensor": [[0, 0.02, -0.08], [0.01, -0.04, 0.05], [-0.06, 0.03, -0.06]]}, {"site": "H1", "mean": 0.03, "tensor": [[-0.07, 0.02, -0.03], [0, 0.13, -0.01], [-0.01, -0.01, 0.03]]}, {"site": "H2", "mean": 0.55, "tensor": [[0.77, 0.32, -0.14], [0.47, 0.57, -0.19], [-0.14, -0.14, 0.32]]}, {"site": "H3", "mean": 0.03, "tensor": [[0.05, -0.04, -0.02], [0.05, -0.02, -0.04], [0, -0.1, 0.08]]}, {"site": "H4", "mean": 0.04, "tensor": [[0.03, -0.05, 0.01], [-0.09, 0.05, -0.03], [0.06, 0, 0.06]]}, {"site": "H5", "mean": 0.01, "tensor": [[-0.05, 0.06, 0], [0.08, 0.01, -0.04], [-0.03, -0.01, 0.07]]}, {"site": "H6", "mean": 0.01, "tensor": [[0.04, 0.02, 0.04], [0.06, 0.09, -0.07], [0.07, -0.03, -0.08]]}, {"site": "H7", "mean": 0.6, "tensor": [[0.98, 0.12, 0.33], [0.08, 0.28, 0.05], [0.23, 0.06, 0.55]]}, {"site": "H8", "mean": 0.05, "tensor": [[0.13, 0.01, -0.01], [-0.03, -0.03, 0.08], [-0.02, 0.06, 0.07]]}, {"site": "H9", "mean": 0.02, "tensor": [[-0.1, -0.05, -0.02], [-0.06, 0.08, 0.03], [-0.07, 0, 0.07]]}, {"site": "H10", "mean": 0.52, "tensor": [[0.73, 0.4, 0.02], [0.54, 0.63, 0.04], [0.15, 0.07, 0.19]]}, {"site": "H11", "mean": 1.06, "tensor": [[1.35, 0.2, 1.06], [-0.21, 0.24, -0.21], [1.2, 0.29, 1.58]]}, {"site": "H12", "mean": 0.01, "tensor": [[0.04, 0.03, 0.03], [0.05, 0.07, -0.11], [0.06, -0.15, -0.07]]}, {"site": "H13", "mean": 0.51, "tensor": [[0.45, 0.03, -0.04], [0, 0.35, 0.05], [-0.03, 0.15, 0.73]]}, {"site": "H14", "mean": 0.03, "tensor": [[0.05, 0.03, 0.02], [-0.06, -0.09, -0.06], [-0.02, -0.05, 0.13]]}, {"site": "H15", "mean": -0.04, "tensor": [[-0.17, -0.14, 0.02], [-0.07, 0.04, 0], [0.01, 0.01, 0.01]]}, {"site": "H16", "mean": 0.03, "tensor": [[-0.05, 0.08, 0.07], [0.07, 0.12, -0.01], [0, 0.02, 0.02]]}, {"site": "H17", "mean": 0.05, "tensor": [[0.13, -0.02, -0.04], [-0.01, -0.03, -0.08], [-0.06, -0.11, 0.04]]}, {"site": "O1", "mean": -1.45, "tensor": [[-1.18, -0.25, -0.53], [-0.01, -0.87, 0.73], [-0.8, 0.4, -2.3]]}, {"site": "O2", "mean": -1.05, "tensor": [[-1.29, 0.39, -0.23], [0.38, -0.95, 0.07], [-0.12, 0, -0.92]]}, {"site": "O3", "mean": -1.17, "tensor": [[-1.16, -0.42, -0.1], [-0.68, -1.41, 0.04], [0.07, 0.25, -0.94]]}, {"site": "O4", "mean": -1.47, "tensor": [[-1.19, -0.2, 0.1], [0.06, -1.98, 0.7], [-0.21, 0.48, -1.23]]}, {"site": "O5", "mean": -1.01, "tensor": [[-1.19, 0.36, 0.01], [0.32, -0.86, -0.15], [0.07, -0.25, -0.99]]}, {"site": "O6", "mean": -1.48, "tensor": [[-1.72, 0.5, -0.77], [0.74, -1.35, 0.27], [-0.82, -0.04, -1.37]]}, {"site": "N", "mean": -0.69, "tensor": [[-0.65, 0.04, -0.03], [0.08, -0.87, -0.16], [-0.1, -0.11, -0.54]]}], "infrared_active_frequencies_cm-1": [21, 42, 55, 59, 67, 73, 81, 91, 95, 107, 111, 114, 115, 118, 127, 130, 130, 135, 137, 139, 147, 155, 157, 167, 167, 177, 179, 197, 197, 219, 220, 242, 246, 263, 263, 270, 271, 303, 303, 334, 335, 362, 363, 408, 409, 461, 461, 463, 467, 523, 523, 549, 549, 566, 568, 610, 610, 614, 615, 640, 640, 681, 681, 746, 746, 792, 792, 807, 808, 838, 839, 841, 842, 847, 848, 892, 892, 902, 902, 907, 908, 913, 913, 960, 960, 986, 986, 998, 998, 1007, 1007, 1042, 1042, 1058, 1059, 1080, 1080, 1108, 1108, 1130, 1133, 1162, 1164, 1204, 1210, 1211, 1211, 1229, 1229, 1244, 1249, 1261, 1261, 1266, 1268, 1301, 1301, 1305, 1305, 1315, 1319, 1323, 1325, 1329, 1330, 1338, 1338, 1364, 1364, 1375, 1376, 1383, 1384, 1386, 1388, 1395, 1397, 1401, 1401, 1439, 1449, 1452, 1453, 1462, 1463, 1471, 1473, 1484, 1486, 1488, 1489, 1492, 1492, 1500, 1504, 1510, 1515, 1671, 1673, 1696, 1698, 1834, 1845, 3015, 3015, 3018, 3018, 3023, 3024, 3035, 3035, 3038, 3039, 3058, 3058, 3080, 3080, 3100, 3101, 3103, 3106, 3109, 3109, 3127, 3127, 3134, 3134, 3141, 3141, 3192, 3202, 3418, 3418, 3601, 3601], "permittivity_that_each_adds": [0.0, 0.0, 0.01, 0.23, 0.0, 0.03, 0.03, 0.08, 0.01, 0.02, 0.0, 0.0, 0.03, 0.0, 0.02, 0.0, 0.04, 0.01, 0.03, 0.0, 0.06, 0.06, 0.01, 0.04, 0.0, 0.0, 0.0, 0.01, 0.05, 0.01, 0.0, 0.0, 0.05, 0.02, 0.0, 0.0, 0.03, 0.0, 0.0, 0.0, 0.0, 0.0, 0.01, 0.0, 0.09, 0.0, 0.0, 0.01, 0.14, 0.0, 0.0, 0.0, 0.0, 0.0, 0.02, 0.0, 0.01, 0.0, 0.07, 0.0, 0.0, 0.0, 0.0, 0.0, 0.03, 0.0, 0.0, 0.0, 0.0, 0.0, 0.0, 0.0, 0.0, 0.0, 0.0, 0.0, 0.0, 0.0, 0.02, 0.0, 0.0, 0.0, 0.0, 0.0, 0.0, 0.0, 0.0, 0.0, 0.0, 0.0, 0.0, 0.0, 0.0, 0.0, 0.0, 0.01, 0.0, 0.0, 0.0, 0.01, 0.01, 0.0, 0.0, 0.01, 0.04, 0.0, 0.04, 0.0, 0.0, 0.0, 0.01, 0.0, 0.0, 0.0, 0.05, 0.0, 0.0, 0.0, 0.0, 0.0, 0.0, 0.01, 0.0, 0.0, 0.0, 0.0, 0.0, 0.0, 0.0, 0.0, 0.0, 0.0, 0.01, 0.0, 0.01, 0.0, 0.01, 0.0, 0.0, 0.01, 0.01, 0.01, 0.0, 0.0, 0.0, 0.0, 0.0, 0.0, 0.0, 0.0, 0.0, 0.0, 0.0, 0.0, 0.0, 0.0, 0.0, 0.0, 0.01, 0.0, 0.01, 0.01, 0.04, 0.0, 0.0, 0.0, 0.0, 0.0, 0.0, 0.0, 0.0, 0.0, 0.0, 0.0, 0.0, 0.0, 0.0, 0.0, 0.0, 0.0, 0.01, 0.0, 0.0, 0.0, 0.0, 0.0, 0.0, 0.0, 0.0, 0.0, 0.0, 0.0, 0.01, 0.0, 0.0], "other_optical_frequencies_cm-1": [], "highest_polar_longitudinal_frequency_cm-1": 3607}, "structure": {"cell": {"a": 4.753, "b": 16.596, "c": 6.528, "beta": 100.17}, "sites": [["C", "2a", -0.0043, 0, 0.2724], ["C", "2a", 0.0178, 0.7551, 0.1664], ["C", "2a", 0.0573, 0.1655, 0.8216], ["C", "2a", 0.1327, 0.9499, 0.6321], ["C", "2a", 0.1987, 0.2051, 0.1763], ["C", "2a", 0.2927, 0.1525, 1.0103], ["C", "2a", 0.2481, 0.9758, 0.4371], ["C", "2a", 0.3817, 0.9345, 0.8086], ["C", "2a", 0.4237, 0.2219, 0.3662], ["H", "2a", 0.0079, 0.1789, 0.2217], ["H", "2a", 0.0471, 0.8136, 0.8837], ["H", "2a", 0.0157, 1.0018, 0.6791], ["H", "2a", 0.0774, 0.2933, 0.7284], ["H", "2a", 0.1276, 0.628, 0.1647], ["H", "2a", 0.1218, 0.1506, 0.6741], ["H", "2a", 0.2319, 0.3979, 0.4794], ["H", "2a", 0.3229, 0.0899, 0.0583], ["H", "2a", 0.2465, 0.7671, 0.1961], ["H", "2a", 0.2765, 0.318, 0.0553], ["H", "2a", 0.2168, 0.4747, 1.0115], ["H", "2a", 0.3376, 0.2575, 0.4811], ["H", "2a", 0.38, 0.9093, 0.2231], ["H", "2a", 0.3805, 0.0296, 0.4763], ["H", "2a", 0.4996, 0.1738, 0.9798], ["H", "2a", 0.395, 0.7548, 0.6746], ["H", "2a", 0.4973, 0.6646, 0.5642], ["O", "2a", 0.0276, 0.4576, 0.8978], ["O", "2a", 0.0444, 0.3815, 0.4025], ["O", "2a", 0.1635, 0.5544, 0.6945], ["O", "2a", 0.3943, 0.8706, 0.9129], ["O", "2a", 0.4158, 0.9127, 0.3743], ["O", "2a", 0.4371, 0.491, 0.1621], ["N", "2a", 0.1015, 0.2805, 0.0537]], "relaxed_in": "r²SCAN+rVV10", "starting_structure": "a measured one from the Crystallography Open Database"}, "ground_state": {"method": "r²SCAN+rVV10", "program": "dft", "energy_above_hull_meV_per_atom": 132, "magnetic_order": "none"}, "notes_on_the_results": {"notes": ["Of the 1.72 that the ions add to the mean permittivity, 0.23 comes from the vibration at 59 cm⁻¹ (kinetic energy 56% C, 29% O and 10% H) and 0.14 from that at 467 cm⁻¹ (67% H, 20% O and 12% C). The polar vibrations' mean frequency, weighted by what each adds and taken over inverse squares, is 125 cm⁻¹. That leaves out those under 59 cm⁻¹, which together add only 0.01.", "The lowest optical vibration's kinetic energy is 44% O and 44% C, and the highest one's 94% H.", "The lowest vibration at Γ, at 21 cm⁻¹, is too near zero to tell whether the crystal would distort.", "A proton lies in a short hydrogen bond, which harmonic vibrations describe poorly.", "The remaining notes are on the crystal's structure and ground state.", "Its volume ends 7% smaller than in the measured structure from which it began. The calculation leaves out thermal and zero-point expansion."], "on_the_method": {"known_error": "In our tests against measurements, in r²SCAN, electronic permittivities of main-group and closed-shell compounds were typically 4% too high (65 crystals), and static ones under 20 were 4% off (85, mostly measured at room temperature), but no tested crystal was molecular or hydrogen-bonded."}}, "run_times": {"this_property": ["r²SCAN+rVV10 finite-difference Γ-point phonons with their ground state (66 atoms, 20 k-points): 20 min on 16 vCPUs (Intel Xeon).", "r²SCAN DFPT permittivity and Born charges with their ground state (66 atoms, 20 k-points, further k-points of its own for the field's response): 41 s on 16 vCPUs (Intel Xeon).", "Together these used 5.4 vCPU-hours."]}}